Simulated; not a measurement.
{"formula": "BaAl2Si2", "space_group": "I4/mmm", "property": "relaxed structure and formation energy", "method": {"name": "r²SCAN", "program": "dft", "known_error": "On alloys and other crystals with few anions or none in our tests, it missed measured formation enthalpies by 0.05 eV per atom and volumes by 1.5% on average. Its competing phases and elements may have used one too. Put on one zero, their energies agreed within 0.13 meV per atom in nine of ten, but about one magnetic run in fifty ended in another state."}, "notes": ["A learned potential took the relaxation's first steps, and DFT finished it. No distortion of lower symmetry was looked for, except any that an order of spins or orbitals brings, so the crystal may be unstable against one.", "The hull is built from a list of measured and predicted phases of these elements, in the same method. Most of those were relaxed by a learned potential and then loosely by DFT, which in a few left the potential's cell as it was.", "The states at the Fermi level are averaged over about 0.1 eV.", "The formation energy is relative to bcc Ba, fcc Al and diamond Si.", "A real form can lie above another if it is made at high pressure or temperature. DFT can also misrank two forms, as r²SCAN puts rutile above anatase, and hcp Co above bcc."], "structure": {"cell": {"a": 4.15, "c": 13.359}, "sites": [["Ba", "2a", 0, 0, 0], ["Al", "4d", 0, 0.5, 0.25], ["Si", "4e", 0, 0, 0.3596]], "relaxed_in": "r²SCAN", "before_relaxation": {"source": "a calculated one from the Materials Project", "space_group": "I4/mmm", "cell": {"a": 4.137, "c": 13.579}, "sites": [["Ba", "2a", 0, 0, 0], ["Al", "4d", 0, 0.5, 0.25], ["Si", "4e", 0, 0, 0.3585]]}}, "values": {"formation_energy_eV_per_atom": -0.358, "energy_above_hull_meV_per_atom": 12, "cohesive_energy_eV_per_atom": 4.07, "band_gap_eV": 0.0, "states_at_fermi_level_per_eV_per_atom": 0.19, "unenhanced_sommerfeld_coefficient_mJ_per_K2_per_mol_of_atoms": 0.44, "density_g_per_cm3": 3.57, "volume_Å3_per_atom": 23.01, "magnetic_order": "none", "dimensions_of_bonding": 3, "is_polar": false, "nearest_neighbours_Å": {"Al–Si": 2.54, "Ba–Si": 3.48}, "neighbours": {"Ba": "8 Si at 3.48 Å, 8 Al at 3.93 Å and 4 Ba at 4.15 Å", "Al": "4 Si at 2.54 Å and 4 Al at 2.93 Å", "Si": "4 Al at 2.54 Å and 4 Ba at 3.48 Å"}, "shortest_distances_of_other_pairs_Å": {"Si–Si": 3.75}, "lowest_mixture_of_other_formulas": [{"formula": "BaAlSi", "space_group": "P-6m2", "share_of_atoms": 0.6, "formation_energy_eV_per_atom": -0.469, "structure_is_from": "the Materials Project"}, {"formula": "Al", "share_of_atoms": 0.2}, {"formula": "Si", "share_of_atoms": 0.2}], "energy_above_that_mixture_meV_per_atom": -77}, "measured": ["Measured on BaAl2Si2 (Pnma): volume 23.16 Å³/atom (298 K, diffraction).", "Measured on BaAl2Si2 (Pnma): volume 23.17 Å³/atom (90 K, diffraction)."], "notes_on_the_results": {"notes": ["The crystal lies 12 meV per atom above another structure of this formula, a measured one (COD 4308097) in space group Pnma. That structure has a formation energy of −0.369 eV per atom and 23.4 Å³ per atom, and is listed with 20 atoms in its primitive cell. On its own mesh of k-points, that structure's gap is zero in r²SCAN.", "The relaxed crystal is itself among the listed phases, one from the Materials Project, and the Materials Project or the COD lists a sample in its space group.", "No moments survive from a start with parallel spins.", "Its electrons could fill whole bands, but these overlap the next by at least 0.74 eV."]}, "run_times": {"relaxation_and_ground_state": ["r²SCAN single point, 4 runs (5 atoms): from 6 s (288 k-points, light settings) to 10 s (800 k-points) on 4 vCPUs (AMD EPYC), summing to 32 s.", "r²SCAN relaxation, 2 runs (5 atoms, 5 steps): 11 s (400 k-points) and 15 s (800 k-points) on 4 vCPUs (AMD EPYC).", "r²SCAN single point with band energies (5 atoms, 400 k-points, bands at 184 k-points): 13 s on 4 vCPUs (AMD EPYC).", "Together these used 4.7 vCPU-minutes."]}}